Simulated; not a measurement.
{"material": "amorphous SiO₂/largely crystalline HfO₂ with an oxide layer of 75% Mg and 25% B", "family": "dipole layers between amorphous silica and largely crystalline hafnia", "design": {"dopant": "Mg", "codopant": "B", "share": 25}, "added_cations_1e14_per_cm2": {"B": 1.81, "Mg": 5.44}, "method": "Learned potentials made this structure. NEP89 quenched the two films, and PET-MAD relaxed them, and then, with every mass set to 25 u, melted the middle of the stack at 5000 K, held it at 3200 K for 4.5 ps, cooled it to 1400 K in 9 ps and then to 100 K, and relaxed it. r²SCAN at 500 eV (PAW, Γ point, dipole correction) then relaxed it for up to 12 steps, towards 0.12 eV/Å. Atoms tagged 0 stayed where the potentials put them, and those tagged 2 moved as one body. The undoped stacks' and crystalline oxides' values were calculated beforehand in the DFT code, with the same PAW files. A threshold shift is the vacuum step of a blank, which is the same stack with a layer of HfO₂, less this stack's.", "check_against_measurements": "This method missed its check: for six elements, differences between mean shifts were 0.32 V off, where 0.25 was allowed and predicting no change gives 0.44. That supports a large change's direction, and not its size. The other quantities are unchecked.", "limits": "There is no silicon channel, gate metal or fixed charge, and the layer was put at the interface by hand. The potentials have no explicit long-range electrostatics. PET-MAD's energies favour large dipoles more than r²SCAN's do, so it probably exaggerates differences between layers. The slab's free faces can set its gap. The melt's height is fixed by an assumed volume for each oxide, which the added thickness mostly repeats.", "note": "This is one small glass. Its step scatters from glass to glass by 0.6 to 1.2 V, depending on the layer, so only the mean of many is a prediction. A state's shares are as the DFT code divides it among the atoms, and another division would give other shares.", "zero_of_the_shifts": "The blank only adds HfO₂ to HfO₂, which should shift nothing, yet its vacuum step lies 0.26 ± 0.05 V from that of the stack with no layer, for an unknown cause. So the zero of these shifts is unsure by about that much, and those from the blank were mostly more negative than the measured ones. This layer's mean shift is negative from the blank and positive from the stack with no layer, so the calculation doesn't show which way it moves a threshold.", "threshold_shift_of_all_cells_V": {"mean": -0.248, "standard_error": 0.075, "cells": 127, "mean_from_the_stack_with_no_layer": 0.017}, "r2SCAN": {"vacuum_step_hafnia_less_silica_eV": -2.467, "slab_gap_eV": 3.0, "highest_filled_state_shares": {"Si": 0.04, "O": 0.95, "Hf": 0.0, "Mg": 0.01, "B": 0.0}, "lowest_empty_state_shares": {"Si": 0.0, "O": 0.44, "Hf": 0.56, "Mg": 0.0, "B": 0.0}, "threshold_shift_V": 0.927, "largest_force_left_eV_per_angstrom": 0.089, "dopants": {"B": {"effective_coordination_number": 2.94, "oxygen_bond_angstrom": 1.379, "share_of_its_oxygens_on_Si": 0.0, "share_of_its_oxygens_on_Hf": 0.83}, "Mg": {"effective_coordination_number": 3.92, "oxygen_bond_angstrom": 1.986, "share_of_its_oxygens_on_Si": 0.62, "share_of_its_oxygens_on_Hf": 0.57}}, "Si_O_Si_bridges": 41, "oxygens_on_one_Si": 14, "O_O_bonds": 0}, "structure_from_the_learned_potentials": {"cell_angstrom": [10.5, 10.5, 29.0], "elements": "Si O Si O O O O Si Si Si O Si Si O O O O O Si O O O Si Si O O Si O O Si Si O Si O O O O O Si O O Si O O O O O Si Si O O O O Si Si O O O O O O Si Si O O O O Si O Si O O O Hf Hf O Hf Hf O Hf Hf O O O O O O O O O Hf Hf Hf O O O O O O O Hf Hf Hf Hf O O O O Hf O O O Hf O O Hf O O O O O Hf O O O O O Hf O O O O Hf O Hf Hf Hf Hf O O O O O Hf O Mg B Mg O Mg B O Mg O O O O O Mg O Mg", "tags": "11111001000011011001110101010110000100111000010100101100000111001011101122211121121121111122211112121112121211111212221211212212111211111211122111111111111111111", "positions_angstrom": [[6.526, 5.893, 10.028], [3.558, 7.965, 12.507], [1.422, 2.651, 10.742], [6.18, 2.623, 14.354], [7.199, 0.171, 10.06], [4.228, 0.771, 6.337], [3.615, 0.023, 8.691], [9.489, 6.408, 10.312], [8.544, 1.323, 6.453], [1.654, 8.799, 6.957], [7.317, 7.693, 6.434], [6.32, 3.353, 6.489], [9.109, 3.556, 11.219], [7.22, 1.116, 12.433], [10.498, 6.438, 8.878], [8.093, 3.012, 10.012], [9.912, 4.929, 10.784], [3.289, 8.769, 6.788], [4.272, 9.977, 7.306], [7.839, 6.281, 10.89], [5.135, 10.129, 11.757], [1.363, 0.297, 15.035], [1.027, 1.058, 6.168], [6.506, 2.928, 9.572], [3.034, 5.487, 8.354], [5.592, 1.987, 10.508], [7.544, 6.204, 7.076], [9.817, 7.794, 11.045], [8.376, 9.32, 8.317], [2.178, 9.712, 15.926], [7.032, 1.286, 14.017], [3.107, 3.1, 7.463], [0.102, 6.146, 7.298], [7.594, 2.522, 5.904], [7.888, 10.376, 6.037], [10.38, 2.504, 11.266], [9.104, 5.886, 6.77], [1.35, 9.315, 8.499], [2.159, 3.601, 13.702], [9.833, 10.345, 10.149], [3.22, 8.031, 9.622], [2.081, 4.222, 7.998], [1.308, 1.248, 7.774], [0.946, 4.78, 6.991], [2.177, 1.953, 5.39], [2.245, 3.206, 12.089], [8.712, 1.345, 8.097], [6.196, 0.653, 11.241], [7.343, 9.203, 7.037], [6.665, 4.953, 6.496], [9.977, 9.971, 12.75], [1.139, 9.95, 5.91], [2.803, 8.452, 15.21], [3.507, 6.425, 9.608], [8.544, 0.18, 9.221], [5.803, 9.532, 7.429], [6.145, 2.661, 7.967], [0.892, 7.412, 6.649], [7.179, 6.339, 8.655], [8.381, 3.757, 12.593], [1.567, 3.657, 9.458], [10.328, 9.333, 11.361], [2.012, 0.276, 8.885], [4.918, 3.121, 5.652], [2.584, 6.244, 11.003], [10.025, 1.533, 5.808], [1.895, 1.156, 10.263], [2.658, 8.023, 11.179], [5.991, 4.387, 10.003], [3.613, 2.255, 6.163], [5.048, 6.539, 10.201], [1.46, 9.054, 11.288], [1.991, 9.565, 21.761], [8.997, 7.894, 22.891], [0.258, 5.457, 21.283], [9.09, 4.313, 17.036], [8.996, 2.581, 20.686], [8.569, 2.264, 16.654], [9.006, 4.468, 21.789], [3.394, 4.629, 17.962], [5.527, 7.83, 19.037], [7.248, 6.649, 23.019], [3.303, 2.96, 14.723], [7.29, 1.108, 20.592], [5.495, 1.501, 22.466], [1.562, 3.971, 17.135], [3.308, 0.311, 16.472], [7.166, 6.082, 19.247], [0.197, 6.147, 19.264], [6.855, 3.346, 16.9], [3.738, 0.166, 22.298], [7.239, 0.165, 22.31], [5.494, 7.902, 22.885], [7.092, 5.761, 15.139], [3.678, 3.669, 19.934], [8.846, 1.724, 18.714], [1.998, 1.334, 18.752], [3.75, 9.088, 23.601], [1.387, 9.334, 17.358], [8.998, 1.498, 22.482], [0.183, 0.278, 18.484], [1.982, 2.096, 16.131], [3.959, 0.625, 18.39], [3.758, 5.46, 21.282], [3.648, 8.956, 19.125], [1.997, 1.502, 22.464], [3.8, 6.236, 19.318], [1.986, 6.995, 21.085], [6.763, 9.114, 16.018], [3.772, 1.143, 20.515], [5.624, 9.707, 17.837], [7.449, 0.543, 16.758], [1.961, 2.464, 20.624], [5.508, 4.474, 21.778], [6.223, 10.408, 14.529], [0.237, 0.164, 22.309], [5.488, 6.994, 21.079], [3.747, 6.647, 23.022], [5.539, 5.725, 13.409], [0.243, 9.084, 23.61], [3.739, 2.618, 17.318], [7.249, 0.217, 18.734], [7.237, 9.086, 23.61], [4.959, 5.008, 16.909], [2.007, 4.472, 21.78], [0.248, 6.643, 23.028], [7.258, 3.571, 20.262], [7.263, 5.458, 21.281], [0.271, 3.55, 20.187], [2.14, 6.425, 17.373], [8.986, 9.646, 18.235], [5.496, 9.566, 21.749], [7.075, 5.345, 17.175], [0.373, 8.766, 19.565], [0.177, 5.434, 17.372], [9.026, 7.886, 19.242], [5.538, 2.562, 20.694], [1.994, 7.897, 22.89], [2.346, 5.237, 13.888], [8.961, 6.917, 17.4], [0.188, 1.024, 20.475], [9.0, 6.99, 21.083], [8.991, 9.561, 21.764], [2.05, 7.762, 19.008], [6.251, 7.39, 17.218], [5.083, 3.102, 15.896], [9.362, 7.456, 16.124], [6.925, 4.277, 13.603], [0.054, 1.546, 16.863], [10.339, 0.974, 13.872], [6.156, 6.488, 14.376], [0.004, 6.781, 15.717], [1.97, 6.741, 15.208], [7.184, 8.803, 19.696], [5.635, 1.608, 18.858], [5.921, 7.831, 14.535], [0.878, 2.854, 14.413], [8.614, 8.432, 15.608], [4.898, 9.141, 13.34], [8.544, 1.541, 14.683], [3.745, 6.008, 12.67]]}, "structure_after_r2SCAN": {"cell_angstrom": [10.5, 10.5, 29.0], "elements": "Si O Si O O O O Si Si Si O Si Si O O O O O Si O O O Si Si O O Si O O Si Si O Si O O O O O Si O O Si O O O O O Si Si O O O O Si Si O O O O O O Si Si O O O O Si O Si O O O Hf Hf O Hf Hf O Hf Hf O O O O O O O O O Hf Hf Hf O O O O O O O Hf Hf Hf Hf O O O O Hf O O O Hf O O Hf O O O O O Hf O O O O O Hf O O O O Hf O Hf Hf Hf Hf O O O O O Hf O Mg B Mg O Mg B O Mg O O O O O Mg O Mg", "tags": "11111001000011011001110101010110000100111000010100101100000111001011101122211121121121111122211112121112121211111212221211212212111211111211122111111111111111111", "positions_angstrom": [[6.502, 5.897, 10.019], [3.479, 7.857, 12.48], [1.36, 2.613, 10.692], [5.927, 2.334, 14.225], [7.135, 0.203, 9.94], [4.228, 0.771, 6.337], [3.615, 0.023, 8.691], [9.46, 6.377, 10.286], [8.544, 1.323, 6.453], [1.654, 8.799, 6.957], [7.317, 7.693, 6.434], [6.32, 3.353, 6.489], [9.053, 3.525, 11.2], [7.112, 0.941, 12.339], [10.498, 6.438, 8.878], [8.056, 2.991, 9.989], [9.859, 4.903, 10.793], [3.289, 8.769, 6.788], [4.272, 9.977, 7.306], [7.809, 6.281, 10.891], [5.038, 10.021, 11.536], [1.069, 0.054, 14.923], [1.027, 1.058, 6.168], [6.471, 2.928, 9.564], [3.034, 5.487, 8.354], [5.531, 1.999, 10.499], [7.544, 6.204, 7.076], [9.799, 7.752, 11.016], [8.376, 9.32, 8.317], [1.84, 9.41, 15.778], [6.832, 1.029, 13.907], [3.107, 3.1, 7.463], [0.102, 6.146, 7.298], [7.594, 2.522, 5.904], [7.888, 10.376, 6.037], [10.324, 2.477, 11.226], [9.104, 5.886, 6.77], [1.35, 9.315, 8.499], [1.976, 3.404, 13.646], [9.805, 10.342, 10.164], [3.178, 8.029, 9.622], [2.081, 4.222, 7.998], [1.308, 1.248, 7.774], [0.946, 4.78, 6.991], [2.177, 1.953, 5.39], [2.19, 3.117, 12.044], [8.712, 1.345, 8.097], [6.094, 0.589, 11.104], [7.343, 9.203, 7.037], [6.665, 4.953, 6.496], [9.81, 9.841, 12.728], [1.139, 9.95, 5.91], [2.404, 8.126, 15.084], [3.487, 6.43, 9.592], [8.544, 0.18, 9.221], [5.803, 9.532, 7.429], [6.145, 2.661, 7.967], [0.892, 7.412, 6.649], [7.179, 6.339, 8.655], [8.296, 3.651, 12.572], [1.536, 3.639, 9.439], [10.272, 9.283, 11.342], [2.012, 0.276, 8.885], [4.918, 3.121, 5.652], [2.504, 6.21, 10.94], [10.025, 1.533, 5.808], [1.856, 1.121, 10.267], [2.585, 7.989, 11.156], [5.977, 4.387, 10.019], [3.613, 2.255, 6.163], [5.027, 6.549, 10.15], [1.41, 9.041, 11.306], [1.654, 9.16, 21.62], [8.66, 7.488, 22.75], [-0.079, 5.052, 21.142], [8.77, 3.966, 16.929], [8.66, 2.179, 20.563], [8.26, 1.944, 16.58], [8.67, 4.062, 21.648], [3.09, 4.262, 17.827], [5.191, 7.452, 18.886], [6.911, 6.243, 22.878], [3.071, 2.716, 14.674], [6.957, 0.71, 20.464], [5.158, 1.096, 22.324], [1.255, 3.616, 17.034], [3.008, -0.039, 16.34], [6.831, 5.692, 19.108], [-0.137, 5.737, 19.137], [6.531, 2.996, 16.812], [3.401, -0.239, 22.157], [6.902, -0.24, 22.169], [5.158, 7.497, 22.744], [6.813, 5.435, 15.027], [3.349, 3.279, 19.798], [8.513, 1.347, 18.604], [1.677, 0.968, 18.632], [3.413, 8.683, 23.46], [1.037, 9.033, 17.209], [8.661, 1.092, 22.34], [-0.142, -0.072, 18.322], [1.708, 1.782, 16.006], [3.639, 0.259, 18.25], [3.421, 5.055, 21.14], [3.314, 8.573, 18.997], [1.66, 1.096, 22.322], [3.467, 5.845, 19.191], [1.649, 6.589, 20.944], [6.495, 8.781, 15.888], [3.442, 0.747, 20.385], [5.296, 9.339, 17.709], [7.143, 0.193, 16.638], [1.624, 2.061, 20.484], [5.171, 4.069, 21.637], [6.074, 10.11, 14.357], [-0.1, -0.242, 22.167], [5.151, 6.588, 20.938], [3.41, 6.241, 22.881], [5.304, 5.449, 13.263], [-0.094, 8.678, 23.469], [3.447, 2.251, 17.214], [6.914, -0.164, 18.607], [6.9, 8.681, 23.469], [4.65, 4.672, 16.802], [1.67, 4.066, 21.639], [-0.089, 6.237, 22.887], [6.923, 3.171, 20.138], [6.926, 5.053, 21.14], [-0.068, 3.144, 20.066], [1.796, 6.086, 17.248], [8.656, 9.278, 18.132], [5.16, 9.161, 21.608], [6.77, 4.997, 17.043], [0.044, 8.368, 19.433], [-0.137, 5.069, 17.237], [8.691, 7.512, 19.116], [5.203, 2.166, 20.566], [1.657, 7.492, 22.749], [2.128, 5.029, 13.868], [8.651, 6.564, 17.278], [-0.146, 0.618, 20.339], [8.664, 6.585, 20.942], [8.654, 9.156, 21.623], [1.717, 7.391, 18.884], [5.957, 7.045, 17.082], [4.809, 2.774, 15.772], [9.044, 7.091, 15.997], [6.683, 3.983, 13.434], [-0.246, 1.246, 16.765], [10.108, 0.877, 13.764], [5.92, 6.188, 14.242], [-0.346, 6.388, 15.571], [1.6, 6.446, 15.128], [6.842, 8.415, 19.568], [5.312, 1.23, 18.735], [5.721, 7.541, 14.386], [0.67, 2.632, 14.29], [8.334, 8.094, 15.49], [4.964, 8.936, 13.063], [8.306, 1.312, 14.62], [3.494, 5.87, 12.655]]}, "run_times": ["melt and quench of 2 cells with the learned potential PET-MAD, 64 runs (161 atoms): 2,740 to 5,607 s each on 4 vCPUs (AMD EPYC, Intel Xeon).", "r²SCAN relaxation, 128 runs (161 atoms): 110 to 922 s each on 16 vCPUs (AMD EPYC, Intel Xeon).", "HSE06 single point, 4 runs (161 atoms): 529 to 701 s each on 16 vCPUs (AMD EPYC, Intel Xeon)."]}